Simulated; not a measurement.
{"formula": "Cs3Na2I3Cl2", "space_group": "I4/mmm", "property": "band gap", "method": {"name": "HSE06, without phonons or spin–orbit coupling, but for the values that name the coupling", "program": "dft"}, "notes": ["The change that spin–orbit coupling makes to the gap is from HSE06 made self-consistent with it.", "Coordinates of k are in the reciprocal axes of the conventional cell."], "structure": {"cell": {"a": 5.348, "c": 29.375}, "sites": [["Cs", "2a", 0, 0, 0], ["Cs", "4e", 0, 0, 0.3614], ["Na", "4e", 0, 0, 0.2284], ["I", "2b", 0, 0, 0.5], ["I", "4e", 0, 0, 0.1259], ["Cl", "4d", 0, 0.5, 0.25]], "relaxed_in": "r²SCAN+rVV10", "starting_structure": "a calculated one from the Alexandria database"}, "values": {"band_gap_eV": 4.75, "gap_type": "direct", "valence_top_at": "Γ", "conduction_bottom_at": "Γ", "least_direct_gap_eV": 4.75, "band_gap_with_spin_orbit_eV": 4.4, "least_direct_gap_with_spin_orbit_eV": 4.4}, "ground_state": {"method": "r²SCAN+rVV10", "program": "dft", "energy_above_hull_meV_per_atom": 70, "band_gap_eV": 4.25, "band_gap_with_spin_orbit_eV": 3.94, "magnetic_order": "none"}, "notes_on_the_results": {"notes": ["The valence bands are as high at the zone-boundary point k = (0, 0, 1), to within 0.01 eV."], "on_the_method": {"known_error": "In our tests on ten ionic halides to which it gave 4 to 6 eV, HSE06 was 1.1 to 2.6 eV narrower than the measured band gap."}}, "run_times": {"this_property": ["HSE06 single point with band energies, 2 runs (10 atoms): 8 s (9 k-points, bands at 1 k-point) and 18 s (25 k-points, bands at 4 k-points) on 16 vCPUs (Intel Xeon).", "HSE06+SOC single point with band energies (10 atoms, 9 k-points, bands at 1 k-point): 75 s on 16 vCPUs (Intel Xeon).", "Together these used 27 vCPU-minutes."]}}